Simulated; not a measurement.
{"formula": "MoO2(NO3)2", "space_group": "P2_1/c", "property": "large polarons", "method": {"name": "r²SCAN+rVV10, by Fröhlich's model and Feynman's solution of it, from the band masses, the Born charges and the vibrations at Γ, with the response to a field in r²SCAN", "program": "dft", "known_error": "In our tests on six simple semiconductors and halides, the electrons' coupling lay within 20% of the value that follows from measurements in five (listed by Devreese, arXiv:cond-mat/0004497) and was half of it in CuCl (whose measured phonon we took from memory), and holes, edges of d or f bands and compounds of Pb, Bi or Po weren't tested."}, "notes": ["Masses are in electron masses, at the polar phonons' energy from each band edge, and α is the Fröhlich coupling. The model leaves out short-range forces, which can trap a carrier whatever its α.", "The remaining notes are on the crystal's structure and ground state.", "In a wide-gap oxide of Ti, V, Nb, Ta, Mo or W, the gap in r²SCAN+rVV10 is typically 0 to 15% below the measured edge of absorption, by our tests."], "caution": "Some of these results are doubtful; see the notes after them.", "structure": {"cell": {"a": 8.293, "b": 5.155, "c": 14.61, "beta": 111.8}, "sites": [["Mo", "4e", 0.0618, 0.141, 0.1714], ["N", "4e", 0.2234, 0.6689, 0.9571], ["N", "4e", 0.3541, 0.1283, 0.7736], ["O", "4e", 0.022, 0.6282, 0.733], ["O", "4e", 0.0757, 0.5519, 0.9286], ["O", "4e", 0.1359, 0.0098, 0.0898], ["O", "4e", 0.2092, 0.6103, 0.4113], ["O", "4e", 0.2403, 0.0321, 0.695], ["O", "4e", 0.3037, 0.149, 0.2947], ["O", "4e", 0.3536, 0.5878, 0.0159], ["O", "4e", 0.4872, 0.0265, 0.821]], "relaxed_in": "r²SCAN+rVV10", "starting_structure": "a calculated one from the Materials Project"}, "values": {"electron_frohlich_coupling": 5.4, "electron_polaron_binding_meV": 312, "electron_polaron_mass_m_e": null, "hole_frohlich_coupling": null, "hole_polaron_binding_meV": null, "hole_polaron_mass_m_e": null, "mean_longitudinal_polar_phonon_meV": 53}, "ground_state": {"method": "r²SCAN+rVV10", "program": "dft", "energy_above_hull_meV_per_atom": 0, "magnetic_order": "none"}, "notes_on_the_results": {"notes": ["ε∞ is 2.94 and ε₀ is 4.76, and 1/ε∞ − 1/ε₀, as a mean over directions, is 0.130. The longitudinal polar modes that screen most lie between 14 and 154 meV. One mean stands for them only roughly.", "Electrons, at Γ: the conductivity mass is 5.1, and α uses ⟨√m⟩² = 5.5. Summed over the polar modes, α is 5.40, and with a mean phonon of 53 meV the length √(ħ/2mω) is 3.6 Å. The polaron is bound by 312 meV, and its mass is 27. With the band's anisotropy, the coupling is taken to add to the polaron's mass as α = 5.60 would in a round band. The polaron's mass counts as no value, since at so strong a coupling it rises steeply with any error in α, and the carrier may trap itself.", "Holes, at Γ: their bands are flat in some direction, so they have no mass, and the model doesn't apply.", "The lowest vibration at Γ, at 21 cm⁻¹, is too near zero to tell whether the crystal would distort."]}, "run_times": {"this_property": ["r²SCAN+rVV10 finite-difference Γ-point phonons with their ground state (44 atoms, 18 k-points): 16 min on 16 vCPUs (Intel Xeon).", "r²SCAN DFPT permittivity and Born charges with their ground state (44 atoms, 18 k-points, further k-points of its own for the field's response): 38 s on 16 vCPUs (Intel Xeon).", "r²SCAN+rVV10 single point with band energies, 4 runs (44 atoms, 18 k-points): from 17 s (bands at 21 k-points) to 21 s (bands at 15 k-points) on 16 vCPUs, summing to 79 s.", "Together these used 4.7 vCPU-hours."]}}